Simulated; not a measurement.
{"formula": "YAu4Zn2Al", "space_group": "R-3m", "property": "electric field gradients and quadrupole couplings", "method": {"name": "r²SCAN", "program": "dft", "known_error": "These runs use's own PAW data, which differ from the ground state's."}, "notes": ["The gradients are for atoms at rest. Vzz is the tensor's principal value of largest size. A coupling is the size of eQVzz/h, for the isotope's tabulated quadrupole moment Q (Stone, IAEA, INDC(NDS)-0833, 2021). A site's number counts its element's sites in the structure's order.", "Spin–orbit coupling is left out, which can move the gradients at and beside Au. In our tests it moved some heavy elements' by next to nothing, and Bi's in Bi₂Se₃ by over half."], "caution": "Some of these results are doubtful; see the notes after them.", "structure": {"cell": {"a": 4.406, "c": 25.796}, "sites": [["Y", "3a", 0, 0, 0], ["Au", "6c", 0, 0, 0.1332], ["Au", "6c", 0, 0, 0.3967], ["Zn", "6c", 0, 0, 0.2468], ["Al", "3b", 0, 0, 0.5]], "relaxed_in": "r²SCAN", "starting_structure": "a calculated one from the Alexandria database"}, "values": {"sites": {"Y": {"Vzz_1e21_V_per_m2": 0.81, "asymmetry": 0.0}, "Au1": {"Vzz_1e21_V_per_m2": 1.18, "asymmetry": 0.0, "Vzz_axis": "along c (towards a neighbouring Zn)", "isotope": "197Au", "quadrupole_coupling_size_MHz": 15.6, "highest_NQR_line_MHz": 7.8}, "Au2": {"Vzz_1e21_V_per_m2": 7.78, "asymmetry": 0.0, "Vzz_axis": "along c (towards a neighbouring Al)", "isotope": "197Au", "quadrupole_coupling_size_MHz": 103, "highest_NQR_line_MHz": 51.5}, "Zn": {"Vzz_1e21_V_per_m2": 3.77, "asymmetry": 0.0, "isotope": "67Zn", "quadrupole_coupling_size_MHz": 11.1, "highest_NQR_line_MHz": 3.34}, "Al": {"Vzz_1e21_V_per_m2": 0.84, "asymmetry": 0.0, "isotope": "27Al", "quadrupole_coupling_size_MHz": 2.99, "highest_NQR_line_MHz": 0.898}}}, "ground_state": {"method": "r²SCAN", "program": "dft", "energy_above_hull_meV_per_atom": 55, "magnetic_order": "none"}, "notes_on_the_results": {"notes": ["At Au1, a coarser mesh of k-points changes the gradient by 6%.", "At Au2, a coarser mesh of k-points changes the gradient by 8%.", "By Löwdin's projections in the DFT code, Au1's d orbitals hold 9.70 electrons, and dxy + dx²−y² − (dxz + dyz)/2 − dz² is −0.04, with z along the axis of Vzz; Au2's d orbitals hold 9.66 electrons, and dxy + dx²−y² − (dxz + dyz)/2 − dz² is +0.03, with z along the axis of Vzz. These counts move charge from anions to cations, so they compare only between sites with like neighbours, and to about 0.03 electron. A positive imbalance makes Vzz more positive, but uneven p orbitals, which aren't counted, often outweigh it.", "The gradient at Au1 and Au2 is less sure than the known error says. Those of linear gold(I) were 11 to 38% too small, and those of square-planar gold(III) up to 1.9 mm/s off, most of all where the measured one is near zero.", "At Y, Zn and Al, a coarser mesh of k-points may change the gradient by up to a quarter, or by 0.04 × 10²¹ V/m² where it is small."]}, "run_times": {"this_property": ["r²SCAN single point with electric field gradients (8 atoms, 3,200 k-points): 2.8 min on 4 vCPUs (Intel Xeon).", "r²SCAN single point with electric field gradients on a coarser k-mesh as a check (8 atoms, 1,350 k-points): 25 s on 4 vCPUs (Intel Xeon).", "r²SCAN single point (8 atoms, 722 k-points): 25 s on 4 vCPUs (AMD EPYC).", "Together these used 14 vCPU-minutes."]}}